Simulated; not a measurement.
{"material": "amorphous SiO₂/largely crystalline HfO₂ with an oxide layer of 75% Dy and 25% Y", "family": "dipole layers between amorphous silica and largely crystalline hafnia", "design": {"dopant": "Y", "codopant": "Dy", "share": 75}, "added_cations_1e14_per_cm2": {"Dy": 5.44, "Y": 1.81}, "method": "Learned potentials made this structure. NEP89 quenched the two films, and PET-MAD relaxed them, and then, with every mass set to 25 u, melted the middle of the stack at 5000 K, held it at 3200 K for 4.5 ps, cooled it to 1400 K in 9 ps and then to 100 K, and relaxed it. r²SCAN in our DFT code at 500 eV (PAW, Γ point, dipole correction) then relaxed it for up to 12 steps, towards 0.12 eV/Å. Atoms tagged 0 stayed where the potentials put them, and those tagged 2 moved as one body. The undoped stacks' and crystalline oxides' values were calculated beforehand in our DFT code, with the same PAW files. A threshold shift is the vacuum step of a blank, which is the same stack with a layer of HfO₂, less this stack's. The learned potential is poor for open 4f shells, so it melted Y in place of Dy, and only the DFT relaxation tells the two apart. There Dy is trivalent, with its 4f electrons held in the core, so their levels are left out of the gap.", "check_against_measurements": "This method missed its check: for six elements, differences between mean shifts were 0.32 V off, where 0.25 was allowed and predicting no change gives 0.44. That supports a large change's direction, and not its size. The other quantities are unchecked. Measured with Dy alone, in other stacks: about −0.25 V from a 1 nm cap, of which an unknown share reached the interface (Van Elshocht et al., Journal of Vacuum Science and Technology B 27, 209, 2009). Measured with Y alone, in other stacks: −0.14 V for 0.1 nm of its oxide, and −0.22 V for 0.7 nm (Zheng et al., IEEE Transactions on Electron Devices, 2022).", "limits": "There is no silicon channel, gate metal or fixed charge, and the layer was put at the interface by hand. The potentials have no explicit long-range electrostatics. PET-MAD's energies favour large dipoles more than r²SCAN's do, so it probably exaggerates differences between layers. The slab's free faces can set its gap. The melt's height is fixed by an assumed volume for each oxide, which the added thickness mostly repeats.", "note": "This is one small glass. Its step scatters from glass to glass by 0.6 to 1.2 V, depending on the layer, so only the mean of many is a prediction. A state's shares are as our DFT code divides it among the atoms, and another division would give other shares.", "caution": "Some of these results are doubtful; see the notes after them.", "zero_of_the_shifts": "The blank only adds HfO₂ to HfO₂, which should shift nothing, yet its vacuum step lies 0.26 ± 0.05 V from that of the stack with no layer, for an unknown cause. So the zero of these shifts is unsure by about that much, and those from the blank were mostly more negative than the measured ones.", "threshold_shift_of_all_cells_V": {"mean": -0.321, "standard_error": 0.068, "cells": 128, "mean_from_the_stack_with_no_layer": -0.056}, "r2SCAN": {"vacuum_step_hafnia_less_silica_eV": -2.001, "slab_gap_eV": 3.792, "highest_filled_state_shares": {"O": 0.94, "Si": 0.04, "Hf": 0.0, "Dy": 0.0, "Y": 0.01}, "lowest_empty_state_shares": {"O": 0.42, "Si": 0.01, "Hf": 0.57, "Dy": 0.0, "Y": 0.0}, "threshold_shift_V": 0.985, "largest_force_left_eV_per_angstrom": 0.065, "dopants": {"Dy": {"effective_coordination_number": 5.68, "oxygen_bond_angstrom": 2.293, "share_of_its_oxygens_on_Si": 0.68, "share_of_its_oxygens_on_Hf": 0.52}, "Y": {"effective_coordination_number": 4.2, "oxygen_bond_angstrom": 2.166, "share_of_its_oxygens_on_Si": 0.8, "share_of_its_oxygens_on_Hf": 0.1}}, "Si_O_Si_bridges": 35, "oxygens_on_one_Si": 27, "O_O_bonds": 0}, "structure_from_the_learned_potentials": {"cell_angstrom": [10.5, 10.5, 29.0], "elements": "O Si O O O Si Si Si Si O O Si O O O O Si O O O O O O Si O Si O O O O O Si O O O O Si O O Si O O Si O Si Si O O O Si Si Si Si O Si Si O Si O O O Si Si O O O O O O O O O O Hf O O O Hf Hf Hf O O O Hf O O O O Hf Hf Hf Hf O Hf Hf O O O O O Hf Hf O O O Hf Hf Hf O O O O O O O Hf O O O O O O O Hf O O Hf Hf Hf O O Hf O O O O Hf O O O O O O Hf O O O Dy Dy O Y O O O O Dy O Dy Dy O Dy O Y O", "tags": "10011101111111000001100011010111011110101011100001010001110100000111000122221112212121111111212211222121222122221112111221121212211122112211221211111111111111111111", "positions_angstrom": [[4.648, 0.819, 11.437], [4.524, 10.298, 5.703], [1.972, 4.996, 6.249], [3.054, 10.334, 9.67], [1.285, 2.691, 16.564], [8.114, 1.114, 16.681], [3.104, 3.962, 6.819], [0.712, 7.029, 16.111], [5.552, 9.968, 11.284], [0.962, 8.339, 10.191], [7.573, 6.738, 12.523], [3.306, 5.151, 12.375], [3.555, 2.406, 9.654], [7.207, 3.107, 10.317], [4.598, 0.019, 7.341], [3.506, 0.895, 5.04], [0.924, 6.164, 6.714], [7.426, 4.479, 6.096], [9.435, 8.549, 8.413], [3.419, 6.79, 12.352], [7.084, 10.346, 11.565], [1.912, 10.171, 6.645], [0.801, 6.593, 8.283], [9.848, 1.529, 6.047], [1.135, 5.562, 15.565], [8.319, 6.027, 11.3], [3.828, 8.836, 5.479], [8.979, 1.868, 11.655], [4.62, 3.964, 6.152], [9.029, 2.461, 16.577], [1.37, 3.838, 10.059], [10.407, 7.54, 9.318], [3.237, 8.404, 7.998], [4.142, 0.968, 15.201], [4.654, 7.083, 15.377], [3.77, 4.689, 10.882], [3.254, 1.182, 10.632], [7.57, 10.186, 7.296], [8.893, 4.489, 11.775], [2.565, 8.672, 6.523], [9.558, 10.004, 12.404], [9.697, 3.078, 6.454], [7.921, 3.123, 11.775], [4.915, 8.939, 12.39], [7.27, 5.134, 16.539], [2.15, 1.126, 5.923], [9.974, 0.565, 7.36], [9.91, 5.659, 6.33], [6.497, 2.114, 6.683], [2.918, 3.92, 9.72], [7.138, 0.727, 6.113], [8.654, 0.255, 11.326], [8.919, 4.444, 6.802], [8.658, 4.427, 8.421], [4.135, 9.626, 8.626], [7.294, 4.371, 9.313], [5.327, 9.335, 9.732], [2.603, 1.794, 15.833], [6.092, 4.233, 8.298], [2.019, 1.282, 11.631], [2.488, 2.455, 6.819], [8.942, 10.105, 8.179], [6.124, 3.7, 6.755], [1.508, 7.546, 6.04], [8.492, 1.073, 5.268], [7.141, 5.702, 10.205], [8.847, 0.157, 9.71], [9.492, 6.733, 10.43], [3.309, 4.565, 8.284], [6.03, 0.002, 5.167], [0.724, 1.404, 5.19], [1.731, 0.501, 15.265], [3.654, 2.766, 22.142], [5.404, 3.883, 22.423], [0.157, 5.293, 21.942], [5.397, 5.254, 23.892], [1.912, 6.636, 19.823], [7.011, 10.302, 19.743], [7.08, 5.518, 19.849], [7.157, 1.3, 23.533], [7.155, 0.043, 21.951], [8.643, 4.931, 15.741], [1.903, 0.004, 23.905], [5.041, 0.564, 17.01], [7.151, 8.017, 22.134], [5.371, 9.339, 20.425], [2.005, 9.274, 20.257], [5.369, 0.984, 19.044], [2.046, 8.108, 18.41], [3.747, 0.038, 19.865], [0.136, 5.618, 19.734], [1.842, 2.843, 18.581], [3.642, 5.294, 21.942], [8.95, 3.022, 18.612], [8.908, 3.882, 22.426], [8.901, 5.257, 23.893], [3.747, 9.348, 18.185], [10.439, 1.804, 19.084], [8.909, 0.004, 23.903], [5.404, 0.005, 23.906], [5.402, 9.135, 22.433], [3.744, 5.404, 19.633], [3.651, 0.042, 21.949], [2.191, 1.3, 19.876], [0.156, 2.767, 22.144], [3.648, 6.545, 23.527], [1.905, 3.884, 22.43], [0.336, 0.033, 19.845], [0.156, 0.044, 21.945], [0.15, 8.018, 22.137], [5.408, 2.447, 23.953], [1.897, 7.697, 23.957], [8.851, 4.079, 20.318], [5.402, 4.283, 20.304], [10.357, 2.823, 14.002], [3.656, 1.298, 23.533], [3.206, 1.493, 17.41], [5.569, 6.644, 19.278], [0.367, 6.844, 17.747], [1.907, 2.447, 23.96], [5.402, 7.694, 23.955], [8.852, 6.618, 19.534], [5.292, 9.352, 16.123], [7.149, 6.547, 23.522], [7.443, 4.442, 18.077], [7.147, 5.293, 21.938], [5.342, 7.738, 17.339], [8.902, 9.135, 22.429], [0.156, 1.296, 23.533], [0.384, 9.377, 18.239], [2.012, 8.032, 16.229], [10.352, 3.811, 15.571], [7.158, 2.768, 22.139], [8.898, 7.697, 23.954], [6.89, 9.049, 18.22], [1.857, 4.115, 20.253], [1.9, 9.135, 22.43], [3.65, 8.018, 22.143], [3.582, 6.694, 17.847], [0.064, 4.228, 18.244], [1.901, 5.255, 23.904], [8.906, 2.448, 23.96], [8.939, 9.68, 20.207], [0.15, 6.549, 23.527], [6.62, 1.494, 16.126], [3.323, 4.187, 18.104], [9.989, 7.904, 15.539], [3.305, 9.315, 14.856], [5.533, 6.894, 13.275], [5.899, 4.529, 15.908], [0.655, 3.05, 11.929], [1.73, 8.98, 13.463], [7.926, 1.177, 18.368], [8.797, 10.27, 16.168], [3.272, 3.187, 15.208], [3.488, 5.23, 15.959], [4.551, 4.84, 13.451], [8.93, 8.281, 17.582], [5.406, 2.898, 14.429], [6.945, 2.969, 13.004], [10.451, 9.905, 14.353], [1.944, 4.51, 12.856], [2.474, 8.632, 11.523], [7.11, 6.748, 16.878]]}, "structure_after_r2SCAN": {"cell_angstrom": [10.5, 10.5, 29.0], "elements": "O Si O O O Si Si Si Si O O Si O O O O Si O O O O O O Si O Si O O O O O Si O O O O Si O O Si O O Si O Si Si O O O Si Si Si Si O Si Si O Si O O O Si Si O O O O O O O O O O Hf O O O Hf Hf Hf O O O Hf O O O O Hf Hf Hf Hf O Hf Hf O O O O O Hf Hf O O O Hf Hf Hf O O O O O O O Hf O O O O O O O Hf O O Hf Hf Hf O O Hf O O O O Hf O O O O O O Hf O O O Dy Dy O Y O O O O Dy O Dy Dy O Dy O Y O", "tags": "10011101111111000001100011010111011110101011100001010001110100000111000122221112212121111111212211222121222122221112111221121212211122112211221211111111111111111111", "positions_angstrom": [[4.674, 0.895, 11.372], [4.524, 10.298, 5.703], [1.972, 4.996, 6.249], [3.05, 10.321, 9.674], [1.598, 2.893, 16.378], [8.498, 1.448, 16.478], [3.104, 3.962, 6.819], [1.111, 7.344, 15.882], [5.601, 10.068, 11.262], [0.936, 8.394, 10.159], [7.77, 6.758, 12.501], [3.464, 5.187, 12.273], [3.541, 2.35, 9.514], [7.277, 3.064, 10.254], [4.598, 0.019, 7.341], [3.506, 0.895, 5.04], [0.924, 6.164, 6.714], [7.426, 4.479, 6.096], [9.435, 8.549, 8.413], [3.641, 6.8, 12.04], [7.131, 10.443, 11.546], [1.912, 10.171, 6.645], [0.801, 6.593, 8.283], [9.848, 1.529, 6.047], [1.523, 5.865, 15.363], [8.416, 6.009, 11.256], [3.828, 8.836, 5.479], [9.125, 1.88, 11.576], [4.62, 3.964, 6.152], [9.378, 2.813, 16.373], [1.444, 3.926, 10.016], [10.421, 7.559, 9.283], [3.237, 8.404, 7.998], [4.499, 1.233, 15.008], [4.999, 7.292, 15.14], [3.921, 4.493, 10.878], [3.262, 1.205, 10.584], [7.57, 10.186, 7.296], [9.02, 4.475, 11.667], [2.565, 8.672, 6.523], [9.634, 10.016, 12.346], [9.697, 3.078, 6.454], [8.059, 3.112, 11.665], [4.989, 9.086, 12.431], [7.68, 5.46, 16.281], [2.15, 1.126, 5.923], [9.974, 0.565, 7.36], [9.91, 5.659, 6.33], [6.497, 2.114, 6.683], [2.988, 3.879, 9.691], [7.138, 0.727, 6.113], [8.727, 0.277, 11.295], [8.919, 4.444, 6.802], [8.658, 4.427, 8.421], [4.135, 9.626, 8.626], [7.299, 4.364, 9.301], [5.32, 9.342, 9.756], [2.93, 2.021, 15.646], [6.092, 4.233, 8.298], [2.059, 1.401, 11.596], [2.488, 2.455, 6.819], [8.942, 10.105, 8.179], [6.124, 3.7, 6.755], [1.508, 7.546, 6.04], [8.492, 1.073, 5.268], [7.16, 5.665, 10.248], [8.854, 0.167, 9.688], [9.537, 6.705, 10.353], [3.309, 4.565, 8.284], [6.03, 0.002, 5.167], [0.724, 1.404, 5.19], [2.108, 0.744, 15.007], [4.075, 3.181, 21.856], [5.825, 4.297, 22.138], [0.578, 5.708, 21.656], [5.818, 5.668, 23.606], [2.33, 7.01, 19.575], [7.4, 10.646, 19.452], [7.492, 5.911, 19.558], [7.578, 1.714, 23.247], [7.575, 0.458, 21.665], [9.059, 5.241, 15.498], [2.324, 0.418, 23.619], [5.41, 0.757, 16.765], [7.572, 8.432, 21.848], [5.759, 9.718, 20.148], [2.425, 9.648, 19.972], [5.768, 1.333, 18.764], [2.47, 8.459, 18.143], [4.143, 0.423, 19.577], [0.551, 5.99, 19.427], [2.223, 3.163, 18.347], [4.063, 5.708, 21.656], [9.343, 3.384, 18.381], [9.328, 4.296, 22.14], [9.321, 5.671, 23.607], [4.194, 9.664, 17.923], [10.819, 2.17, 18.892], [9.33, 0.419, 23.617], [5.825, 0.419, 23.62], [5.822, 9.549, 22.147], [4.143, 5.75, 19.354], [4.072, 0.457, 21.663], [2.574, 1.667, 19.666], [0.577, 3.181, 21.858], [4.068, 6.959, 23.241], [2.325, 4.299, 22.144], [0.73, 0.378, 19.562], [0.576, 0.459, 21.659], [0.571, 8.433, 21.851], [5.829, 2.861, 23.667], [2.317, 8.112, 23.671], [9.27, 4.496, 20.048], [5.818, 4.669, 20.03], [10.577, 2.892, 13.919], [4.076, 1.712, 23.247], [3.566, 1.742, 17.217], [5.969, 7.017, 19.003], [0.788, 7.174, 17.524], [2.328, 2.861, 23.674], [5.823, 8.109, 23.669], [9.253, 7.012, 19.237], [5.635, 9.589, 15.785], [7.57, 6.962, 23.236], [7.842, 4.793, 17.826], [7.568, 5.707, 21.652], [5.723, 8.017, 17.02], [9.323, 9.549, 22.143], [0.577, 1.71, 23.247], [0.804, 9.722, 17.961], [2.415, 8.34, 15.974], [10.733, 4.074, 15.345], [7.579, 3.182, 21.853], [9.318, 8.111, 23.668], [7.242, 9.45, 17.894], [2.253, 4.499, 19.977], [2.321, 9.549, 22.144], [4.07, 8.432, 21.857], [3.97, 7.002, 17.596], [0.459, 4.565, 17.959], [2.322, 5.669, 23.618], [9.326, 2.862, 23.674], [9.342, 10.022, 19.922], [0.571, 6.963, 23.241], [6.99, 1.747, 15.931], [3.716, 4.49, 17.851], [10.36, 8.204, 15.348], [3.681, 9.618, 14.483], [5.714, 7.0, 13.083], [6.303, 4.847, 15.68], [0.735, 3.164, 11.85], [1.971, 9.128, 13.272], [8.332, 1.536, 18.161], [9.208, 10.61, 15.984], [3.544, 3.431, 15.039], [3.803, 5.497, 15.747], [4.709, 5.009, 13.377], [9.326, 8.631, 17.345], [5.694, 3.139, 14.38], [7.127, 2.994, 12.914], [10.765, 10.173, 14.164], [2.057, 4.665, 12.784], [2.558, 8.566, 11.353], [7.523, 7.073, 16.621]]}, "notes_on_the_results": {"known_limit": "Where our DFT code holds a lanthanide's 4f shell in the core, it uses pslibrary's PAW files with an added f projector. That projector was set by agreement with VASP, so a repeat in VASP isn't wholly independent. "}, "run_times": ["melt and quench of 2 cells with the learned potential PET-MAD, 64 runs (164 atoms): 2,912 to 4,964 s each on 4 vCPUs (AMD EPYC, Intel Xeon).", "r²SCAN relaxation in our DFT code, 128 runs (164 atoms): 131 to 1,145 s each on 16 vCPUs (AMD EPYC, Intel Xeon).", "HSE06 single point in our DFT code, 4 runs (164 atoms): 548 to 1,209 s each on 16 vCPUs (AMD EPYC, Intel Xeon)."]}